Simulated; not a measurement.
{"formula": "TmTe2", "space_group": "P4/nmm", "property": "relaxed structure and formation energy", "method": {"name": "r²SCAN+rVV10", "program": "our DFT code", "known_error": "On compounds with a large volume per atom in our tests, it missed measured formation enthalpies by 0.06 eV per atom and volumes by 1.7% on average. Its competing phases and elements may have used any of our builds. Put on one zero, their energies agreed within 0.13 meV per atom in nine of ten, but about one magnetic run in fifty ended in another state."}, "notes": ["A learned potential took the relaxation's first steps, and DFT finished it. No distortion of lower symmetry was looked for, except any that an order of spins or orbitals brings, so the crystal may be unstable against one.", "The values with spin–orbit coupling rest on a further run, with no atom moved. All the others leave it out. In our tests on six compounds, our DFT code and VASP differed by 0.01 eV per atom on average in the coupling's effect on the formation energy. The coupling's change in the states at the Fermi level is from a coarse mesh of k-points, which in our tests left it up to 0.06 per eV per atom off.", "The hull is built from a list of measured and predicted phases of these elements, in the same method. Most of those were relaxed by a learned potential and then loosely by DFT, which in a few left the potential's cell as it was.", "The states at the Fermi level are averaged over about 0.1 eV.", "A label such as Te1 counts that element's sites, in the structure's order.", "Tm is calculated as trivalent, with its 4f electrons held in the core, so their moment and levels are left out. Its PAW file is pslibrary's, regenerated with an added f projector that was set by agreement with VASP.", "Holding 4f in the core leaves false steps in formation energy from one lanthanide to the next. The energy above the hull mostly cancels these steps. A frozen 4f shell overstates the lanthanides' contraction.", "Its values with spin–orbit coupling are our DFT code's without it, plus the changes that VASP finds in r²SCAN, since our DFT code can't add it with our PAW files that hold 4f electrons in the core."], "values": {"formation_energy_eV_per_atom": -1.288, "energy_above_hull_meV_per_atom": 74, "band_gap_eV": 0.0, "states_at_fermi_level_per_eV_per_atom": 0.15, "unenhanced_sommerfeld_coefficient_mJ_per_K2_per_mol_of_atoms": 0.36, "density_g_per_cm3": 8.39, "volume_Å3_per_atom": 27.98, "magnetic_order_without_4f_moments": "none", "formation_energy_with_spin_orbit_eV_per_atom": -1.273, "band_gap_with_spin_orbit_eV": 0.0, "states_at_fermi_level_with_spin_orbit_per_eV_per_atom": 0.15, "dimensions_of_bonding": 3, "is_polar": false, "nearest_neighbours_Å": {"Te–Te": 3.11, "Tm–Te": 3.11}, "neighbours": {"Tm": "9 Te (1 at 3.11, 4 at 3.22 and 4 at 3.23 Å)", "Te1": "4 Te at 3.11 Å and 4 Tm at 3.22 Å", "Te2": "5 Tm (1 at 3.11 and 4 at 3.23 Å)"}, "lowest_mixture_of_other_formulas": [{"formula": "Tm2Te3", "space_group": "Fddd", "share_of_atoms": 0.833, "formation_energy_eV_per_atom": -1.635, "structure_is_from": "the Materials Project"}, {"formula": "Te", "share_of_atoms": 0.167}], "energy_above_that_mixture_meV_per_atom": 74}, "structure": {"origin_choice": 2, "cell": {"a": 4.392, "c": 8.703}, "sites": [["Tm", "2c", 0.25, 0.25, 0.2707], ["Te", "2a", 0.75, 0.25, 0], ["Te", "2c", 0.25, 0.25, 0.6281]], "relaxed_in": "r²SCAN+rVV10", "before_relaxation": {"source": "a calculated one from the Materials Project", "space_group": "P4/nmm", "origin_choice": 2, "cell": {"a": 4.426, "c": 8.783}, "sites": [["Tm", "2c", 0.25, 0.25, 0.2708], ["Te", "2a", 0.75, 0.25, 0], ["Te", "2c", 0.25, 0.25, 0.6279]]}}, "notes_on_the_results": {"notes": ["Through its 9 Te, Tm shares faces with 4 Tm, edges with 8 Tm, and corners with 4 Tm.", "The formation energy is relative to hcp Tm (taken without spin, though weak 5d moments would lower that metal by about 25 meV per atom in r²SCAN with 4f frozen) and trigonal Te.", "Another structure of this formula, one built by analogy in space group P4bm, lies 5 meV per atom above the crystal, which counts as a tie, and has nearly the same volume.", "The relaxed crystal is itself among the listed phases, one from the Materials Project, and the Materials Project or the COD lists a sample in its space group.", "No lower state came from starting with parallel spins. The first, coarse run had moments, which died in the relaxation."]}, "run_times": {"relaxation_and_ground_state": ["The learned potential PET-OMat, first guess at the structure, which DFT may not use (6 atoms): 8 s on 4 vCPUs (AMD EPYC).", "Our DFT code, r²SCAN+rVV10 single point, 5 runs (6 atoms): from 7 s (192 k-points, light settings) to 13 s (64 k-points, spin-polarised) on 4 vCPUs (AMD EPYC), summing to 53 s.", "Our DFT code, r²SCAN+rVV10 relaxation, 3 runs (6 atoms): from 13 s (512 k-points, 4 steps) to 16 s (216 k-points, spin-polarised, 6 steps) on 16 vCPUs (AMD EPYC), summing to 43 s.", "Our DFT code, r²SCAN+rVV10 single point with band energies (6 atoms, 294 k-points, bands at 144 k-points): 8 s on 16 vCPUs (AMD EPYC)."]}}